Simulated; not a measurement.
{"formula": "BaNiIrZn", "space_group": "R3m", "property": "Bader charges", "method": {"name": "r²SCAN, with Bader's analysis of the density", "program": "our DFT code", "known_error": "In our tests on over 100 crystals, our DFT code's and VASP's mean charges of an element differed by 0.01 e in the median, and by about 0.3 e at most, in perchlorates, where our DFT code's match a calculation with all the electrons."}, "notes": ["A Bader charge is not an oxidation state: in a salt it's usually smaller, and in an alloy it also counts how the atoms share the space.", "Our own script averages the atoms' charges, and gives any maximum of the density on a bond between two like atoms of a non-metal or metalloid to those atoms.", "Electrons between the atoms, as in an electride, count as an atom's unless the density has a maximum there.", "The values leave out spin–orbit coupling."], "values": {"mean_charges_e": {"Ba": 1.26, "Ni": -0.2, "Ir": -1.15, "Zn": 0.09}, "mean_basin_volumes_Å3": {"Ba": 28.3, "Ni": 15.8, "Ir": 27.6, "Zn": 15.6}}, "structure": {"cell": {"a": 4.278, "c": 16.535}, "sites": [["Ba", "3a", 0, 0, 0], ["Ni", "3a", 0, 0, 0.1846], ["Ir", "3a", 0, 0, 0.5048], ["Zn", "3a", 0, 0, 0.8133]], "relaxed_in": "r²SCAN", "starting_structure": "a calculated one from the Alexandria database"}, "ground_state": {"method": "r²SCAN", "program": "our DFT code", "energy_above_hull_meV_per_atom": 49, "magnetic_order": "none"}, "run_times": {"this_property": ["Our DFT code, r²SCAN single point with Bader charges (4 atoms, 2,560 k-points): 42 s on 4 vCPUs (AMD EPYC)."]}}